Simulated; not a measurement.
{"formula": "YCu3S3", "space_group": "P-31m", "property": "dielectric response", "method": {"name": "r²SCAN perturbation theory, at 0 K", "program": "dft", "known_error": "In our tests against measurements, in r²SCAN, electronic permittivities over 5, in transition metals' compounds, were typically 16% too high (12 crystals), and static ones under 20 in those compounds were 13% off (10, mostly measured at room temperature)."}, "notes": ["Our six compounds of Cu had electronic permittivities 15 to 38% too high.", "The indices and the reflectance, at normal incidence, hold well below the gap and above the vibrations, and the polarisability is by Clausius and Mossotti's relation. A single permittivity is a mean over directions, and the single index and the reflectance follow from the mean electronic permittivity. The principal indices are listed lowest first, and the birefringence is their spread.", "Tensors have x along a and y in the plane of a and b, and a Born tensor is that of the atom at its site's listed position, with a row for each direction of the field.", "The listed frequencies are harmonic, at Γ and transverse, with each degenerate set given once. Stability away from Γ wasn't calculated.", "The remaining notes are on the crystal's structure and ground state.", "r²SCAN puts Cu's and Ag's filled d levels too high, so such a compound's gap is typically 0.6 to 1.1 eV too narrow, and can close."], "caution": "Some of these results are doubtful; see the notes after them.", "values": {"static_permittivity": 15.1, "electronic_permittivity": 8.84, "ionic_permittivity": 6.29, "refractive_index": 2.97, "principal_refractive_indices": [2.915, 2.915, 3.085], "birefringence": 0.171, "reflectance_below_the_gap": 0.247, "electronic_polarisability_Å3_per_formula_unit": 21.1, "static_permittivity_tensor": [[13.9, 0, 0], [0, 13.9, 0], [0, 0, 17.6]], "electronic_permittivity_tensor": [[8.5, 0, 0], [0, 8.5, 0], [0, 0, 9.52]], "born_charges_e": [{"site": "Y", "mean": 4.45, "tensor": [[4.01, 0, 0], [0, 4.01, 0], [0, 0, 5.32]]}, {"site": "Cu", "mean": 0.7, "tensor": [[0.75, 0, 0.13], [0, 0.75, 0], [0.23, 0, 0.59]]}, {"site": "S", "mean": -2.18, "tensor": [[-1.61, 0, -0.52], [0, -2.56, 0], [-0.68, 0, -2.37]]}], "infrared_active_frequencies_cm-1": [79, 87, 102, 116, 153, 211, 224, 254, 271, 312], "permittivity_that_each_adds": [0.04, 0.15, 0.4, 0.05, 0.13, 2.04, 2.27, 0.81, 0.37, 0.03], "other_optical_frequencies_cm-1": [77, 87, 97, 97, 102, 109, 109, 123, 159, 248, 267, 281, 298, 301, 323, 339], "highest_polar_longitudinal_frequency_cm-1": 315}, "structure": {"cell": {"a": 6.649, "c": 6.37}, "sites": [["Y", "2c", "1/3", "2/3", 0], ["Cu", "6k", 0.3399, 0, 0.3704], ["S", "6k", 0.3308, 0, 0.7475]], "relaxed_in": "r²SCAN", "starting_structure": "a guess, made by putting other elements into another crystal's structure, and relaxing or resizing it with learned potentials"}, "ground_state": {"method": "r²SCAN", "program": "dft", "energy_above_hull_meV_per_atom": 0, "magnetic_order": "none"}, "notes_on_the_results": {"notes": ["The k-mesh may be coarse for the vibrations. It wasn't refined further, since a small error in their forces would change the static permittivity by under 4%.", "Of the 6.29 that the ions add to the mean permittivity, 2.27 comes from the vibration at 224 cm⁻¹ (kinetic energy 70% S, 19% Cu and 11% Y), 2.04 from that at 211 cm⁻¹ (57% S and 38% Y) and 0.81 from that at 254 cm⁻¹ (84% S). The lowest vibration that adds 0.1 or more is at 87 cm⁻¹ (87% Cu and 12% S), and adds 0.15. The polar vibrations' mean frequency, weighted by what each adds and taken over inverse squares, is 188 cm⁻¹.", "The lowest optical vibration's kinetic energy is 85% Cu and 15% S, and the highest one's 97% S.", "The structure's symmetry forbids piezoelectricity."]}, "run_times": {"this_property": ["r²SCAN DFPT Γ-point phonons, permittivity and Born charges with their ground state (14 atoms, 80 k-points, further k-points of its own for the field's response): 32 s on 16 vCPUs (AMD EPYC)."]}}